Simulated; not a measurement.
{"formula": "Sr2CaMoO6", "space_group": "P2_1/c", "property": "point defect", "of": {"defect": "Mo vacancy"}, "method": {"name": "r²SCAN supercell at one k-point, searched from several starting structures in PBEsol, corrected for its size, and set against HSE06's band edges", "program": "VASP 6.6.1, with our DFT code for the band edges and the permittivity, and pydefect 0.10.1 for the correction", "known_error": "This sort of defect wasn't checked systematically, but donors' levels deeper than 0.1 eV were 0.4 eV from measured ones on average, and anion vacancies' 0.6 eV; formation energies were 0.5 eV off for Schottky and Frenkel pairs, nearly all in halides, and a like calculation of neutral oxygen vacancies was 0.8 eV off."}, "notes": ["Charges from +4 to −6 were calculated, in a supercell of 80 atoms whose images lie 11.5 Å apart. There, at one mean-value k-point, away from Γ, VASP relaxed 93 defect structures with PBEsol, and then, with r²SCAN, the best at each charge that the defect held. A relaxation stops, often at its first step in the second functional, once it is predicted to gain under 4 meV more in the first or 8 meV in the second, and that gain is counted. One that runs out of steps may have up to 50 meV left. The size correction (after Kumagai and Oba) uses a static permittivity of 21 to 25 by axis.", "O₂ is taken as no richer than at 1000 K and 1 bar, and all else is at 0 K.", "The remaining notes are on the crystal's structure and ground state.", "The gap in r²SCAN is typically 20 to 30% too narrow, by our tests."], "caution": "Some of these results are doubtful; see the notes after them.", "structure": {"cell": {"a": 5.749, "b": 5.871, "c": 9.979, "beta": 124.98}, "sites": [["Sr", "4e", 0.2583, 0.044, 0.7486], ["Ca", "2a", 0, 0, 0], ["Mo", "2d", 0.5, 0, 0.5], ["O", "4e", 0.191, 0.0268, 0.2733], ["O", "4e", 0.2714, 0.687, 0.04], ["O", "4e", 0.3644, 0.2322, 0.0475]], "relaxed_in": "r²SCAN", "starting_structure": "a measured one from the Crystallography Open Database"}, "values": {"host_band_gap_eV": 3.78, "stable_charges": [4, 3, 2, 0, -1, -2, -4, -6], "transition_levels": [{"charges": "+4/+3", "above_valence_band_eV": 0.56, "below_conduction_band_eV": 3.22}, {"charges": "+3/+2", "above_valence_band_eV": 1.27, "below_conduction_band_eV": 2.51}, {"charges": "+2/0", "above_valence_band_eV": 2.03, "below_conduction_band_eV": 1.75}, {"charges": "0/-1", "above_valence_band_eV": 2.18, "below_conduction_band_eV": 1.6}, {"charges": "-1/-2", "above_valence_band_eV": 2.22, "below_conduction_band_eV": 1.56}, {"charges": "-2/-4", "above_valence_band_eV": 3.1, "below_conduction_band_eV": 0.69}, {"charges": "-4/-6", "above_valence_band_eV": 3.17, "below_conduction_band_eV": 0.62}], "formation_energy_with_fermi_level_at_valence_band_top_eV": {"+4": 1.29, "+3": 1.85, "+2": 3.13, "+1": 5.38, "0": 7.19, "-1": 9.37, "-2": 11.59, "-3": 14.84, "-4": 17.79, "-5": 21.07, "-6": 24.13}, "formation_energy_with_fermi_level_in_mid_gap_eV": 6.91, "growth_for_these_energies": {"favours_the_defect": "most", "chemical_potentials_from_elements_at_0_K_eV": {"Mo": -7.69}, "in_equilibrium_with": ["O₂ gas at 1000 K and 1 bar", "solid CaO from the Materials Project", "solid SrO from the Materials Project"]}, "opposite_growth": {"chemical_potentials_from_elements_at_0_K_eV": {"Mo": 0.0}, "in_equilibrium_with": ["elemental Mo"], "adds_to_formation_energy_eV": 7.69}, "unpaired_electrons": {"+4": 0, "+3": 1, "+2": 2, "0": 0, "-1": 1, "-2": 0, "-4": 0, "-6": 0}, "capture_of_a_carrier": {"charge_before": 1, "captures": "electron", "zero_phonon_line_eV": 1.97, "relaxation_energy_eV": 1.0, "mean_phonon_energy_meV": 54, "huang_rhys_factor": null, "classical_barrier_to_nonradiative_capture_eV": 0.24, "emission_peak_if_radiative_eV": 0.97, "emission_width_at_300_K_eV": 0.62}}, "ground_state": {"method": "r²SCAN", "program": "our DFT code", "energy_above_hull_meV_per_atom": 0, "magnetic_order": "none"}, "notes_on_the_results": {"notes": ["Aligned by the mean electrostatic potential, HSE06's valence-band top lies 0.74 eV below r²SCAN's, and its conduction-band bottom 0.27 eV above r²SCAN's, whose gap is 2.78 eV with the supercell's settings. Unless it is said below, a deep level stays put while those edges move, so its depth changes by that edge's shift.", "The level (+2/0) takes more than one electron at once (negative U), and there the charge +1 lies 0.22 eV higher. The level (−2/−4) takes more than one electron at once (negative U), and there the charge −3 lies 0.15 eV higher. The level (−4/−6) takes more than one electron at once (negative U), and there the charge −5 lies 0.11 eV higher.", "At a charge of −6, its 6 nearest O (at first 1.92 Å away) move about 0.3 Å outwards. At a charge of −4, one Sr atom nearby moves 1.2 Å towards the site, and then has 5 O at 2.34 to 2.64 Å, while 2 other Sr atoms move 0.6 to 0.8 Å towards the site, and two O have formed a bond of 1.50 Å. At a charge of −2, one Sr atom nearby moves 1.1 Å towards the site, and then has 6 O at 2.35 to 2.85 Å, while 2 other Sr atoms move 0.6 to 0.8 Å towards the site, and 4 atoms have between them formed 2 O–O bonds of 1.50 Å. At a charge of −1, with one unpaired electron and 80% of the atoms' spin on three O, one O atom nearby moves 1.0 Å, and then has 1 O at 1.49 Å, while 3 other O atoms move 0.5 to 0.9 Å, and 4 atoms have between them formed 2 O–O bonds of 1.42 to 1.49 Å. At a charge of 0, one O atom nearby moves 1.3 Å, and then has 2 O at 1.48 Å, while one other O atom moves 1.1 Å, and 5 atoms have between them formed 3 O–O bonds of 1.47 to 1.50 Å.", "At a charge of +1 the defect can capture an electron from the conduction-band bottom, which frees 1.97 eV. The atoms then move, by 6.0 amu^½ Å in mass-weighted distance, and give 1.00 eV to phonons, so the emission peaks at 0.97 eV. Of that relaxation, 0.37 eV is the correction for the cell's size, mostly for the ions' polarisation beyond it. The motion and its forces are only those within the cell. By the forces that set off that motion, the phonons' mean energy is 54 meV, and so the Huang–Rhys factor is 19. That makes the band 0.55 eV wide at half its height in the cold, and 0.62 eV at 300 K. The two states' parabolas cross 0.24 eV up, which is the classical barrier to capture without light. Any error in HSE06's gap passes into these energies. This capture is at the level (+1/0), 1.81 eV above the valence-band top and 1.97 eV below the conduction-band bottom. That isn't among the levels above, since the state at a charge of +1 misses being stable by 0.22 eV where it comes nearest. In that state, with one unpaired electron and 70% of the atoms' spin on three O, one O atom nearby moves 1.5 Å, and then has 2 O at 1.44 Å, while one other O atom moves 1.2 Å, and 5 atoms have between them formed 3 O–O bonds of 1.44 Å. Stiff modes rule the phonons' mean energy, and far softer ones the atoms' motion, so that Huang–Rhys factor can't be trusted. The electron is taken from its band's edge, though by this method it first traps itself in this crystal, by 0.35 eV, which would lower the zero-phonon line by as much. In our tests in GaN, this method's emission peaks were 0.15 to 0.9 eV too low.", "At a charge of −2 at least one starting structure didn't settle, or rearranged the whole cell, and is left out. At a charge of −4 or above, the vacancy's holes can bond the anions around it in many ways. So further starting structures brought those anions together, or moved one towards the empty site. The most promising new structures, if any, were also relaxed in r²SCAN, and count where it finds them clearly lower. A still lower one isn't ruled out. At a charge of −6 the correction for the cell's size is 5.2 eV. It takes the charge as a point, and hasn't been tested here at so high a charge, so what rests on that state is less sure than usual.", "The size correction reaches 5.2 eV, so the energy at a charge of −3, −4, −5 and −6 is less sure. The level (+4/+3) lies inside r²SCAN's own valence band, and would leave the gap if it moved with that edge to HSE06's. By this method, the last hole at a charge of +4 is bound hardly more deeply, if at all, than one that traps itself in the perfect crystal, which gains 0.89 eV with its self-interaction avoided. So it may belong or pass to the host, and that charge may not be stable. The charge −1 is stable by only 0.02 eV, which is within this method's error, so it may not be stable at all. Its structure at a charge of +4, +3 and +2 isn't described here, and may differ by bonds that are broken or made. Only the nearest neighbours are listed, so longer bonds may be left out. In such a compound of Mo, HSE06's gap may be too wide as well as too narrow, and the levels' depths err with it. The edges' error also passes into the formation energies of charged states, and of those with a shallow or localised carrier."]}, "run_times": {"this_property": ["Our DFT code, r²SCAN single point (20 atoms, 36 k-points): 19 s on 4 vCPUs (AMD EPYC).", "Our DFT code, HSE06 single point with band energies (20 atoms, 36 k-points, bands at 6 k-points): 3.0 min on 16 vCPUs (AMD EPYC).", "Our DFT code, r²SCAN single point with band energies (20 atoms, 64 k-points, bands at 4 k-points): 29 s on 4 vCPUs (AMD EPYC).", "Our DFT code, r²SCAN DFPT Γ-point phonons, permittivity and Born charges with their ground state (20 atoms, 60 k-points, further k-points of its own for the field's response): 63 s on 16 vCPUs (AMD EPYC).", "pydefect, finite-size charge corrections, 102 runs: 2 to 4 s each on 4 vCPUs, summing to 3.8 min.", "Its runs, timed or not, include those on the perfect crystal, and any on an element, but not those behind its hull of competing phases."]}}